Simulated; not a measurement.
{"material": "amorphous Ti₀.₇Hf₀.₃O₂ on Si", "family": "amorphous insulators on silicon, germanium and other cubic channels", "design": {"channel": "Si", "host": "Ti", "guest": "Hf", "share": 0.3, "nitrogen": 0}, "what": "one cell of amorphous Ti₀.₇Hf₀.₃O₂", "formula": "Hf10Ti24O68", "method": "Quenched from the melt with the learned potential PET-MAD, which also gave the vibrations, and relaxed with its cell in r²SCAN (our DFT code). The gap with vibrations is from one snapshot, so its difference from the gap at rest is noisy. A gap is at Γ. It passes over one filled level for every 20 anions, and up to as many empty ones that are spread over fewer than ten atoms. The number of empty levels that are passed over is 0 in r²SCAN, 1 in HSE06, and in dielectric-dependent PBE0 0 at rest and 0 in the snapshot. So those four gaps may not all end on the same level. With no empty level passed over in each, and the same filled ones, the gaps would be 3.23, 4.42, 5.00 and 5.01 eV. Our DFT code is version 0.2.0, and VASP is version 6.6.1, in our patched build r10. PET-MAD gives forces in two ways, as the gradient of its energy and by a quicker direct prediction, which needn't agree with it. This cell was quenched with the gradient, and the glasses in the method's own check against measurements with the direct forces. The optical permittivity is from r²SCAN in VASP.", "check_against_measurements": {"summary": "This method failed its check, against internal photoemission from one group on 12 channels and photoemission from seven groups on silicon. Between channels, a change in the insulator's conduction edge over the channel's valence edge was 0.68 eV off (root mean square), where 0.5 was allowed and predicting no change gives 0.70. A change of insulator was 0.69 eV off for electrons, against 0.64, and 0.87 for holes, against 0.92. Without silica, both were about twice as far off as predicting no change. Against internal photoemission, the conduction edges of insulators other than silica lay 0.5 eV too low on silicon, on average, and 0.5 eV too high on germanium. Barriers for holes were 0.7 eV too high on average, and Al₂O₃'s and HfO₂'s on silicon 0.9 to 2.3 eV too high. Nine of the alloy channels weren't compared, SiGe among them. The channel's gap, which the barrier for electrons subtracts, is unchecked, as are the density, the permittivity and the bonds.", "properties": {}}, "caveats": ["By our own rule, a cell is partly crystallised if its cations' strongest Bragg peak is over half a perfect crystal's. Glassy ones have 0.15 to 0.4 of it, and some lie between.", "The hybrid's gaps of these glasses can miss those of real films by about 2 eV either way. Silica's is 9.9 eV against a measured 8.9 (Afanas'ev and Stesmans, 2000)."], "quench_ps": 13.8, "partly_crystallised": false, "density_g_cm3": 4.89, "optical_permittivity_zz": 4.34, "gap_ev": {"r2scan": 3.227, "hse06": 4.495, "dielectric_dependent_pbe0": 5.003, "dielectric_dependent_pbe0_with_vibrations": 5.009}, "cations": {"Hf": {"anions_around": 6.5, "median_bond_angstrom": 2.127}, "Ti": {"anions_around": 5.208, "median_bond_angstrom": 1.908}}, "largest_force_left_ev_angstrom": 0.061, "structure_from_learned_potential": {"lattice_angstrom": [[11.153, 0.0, 0.0], [0.0, 11.153, 0.0], [0.0, 0.0, 11.153]], "sites_fractional": [["Hf", 0.7681, 0.5826, 0.886], ["O", 0.0766, 0.774, 0.3606], ["Ti", 0.6431, 0.818, 0.7016], ["O", 0.0706, 0.4257, 0.2951], ["Ti", 0.4418, 0.2369, 0.3522], ["O", 0.8449, 0.8621, 0.2787], ["O", 0.8419, 0.8165, 0.6225], ["Ti", 0.2333, 0.3567, 0.2669], ["O", 0.2352, 0.6156, 0.315], ["O", 0.1951, 0.9635, 0.2859], ["O", 0.2705, 0.2027, 0.3132], ["Ti", 0.3947, 0.4657, 0.697], ["O", 0.1635, 0.723, 0.9276], ["O", 0.877, 0.9698, 0.9863], ["O", 0.4571, 0.6577, 0.3905], ["Ti", 0.4427, 0.8585, 0.0542], ["Ti", 0.4485, 0.2024, 0.8188], ["Ti", 0.839, 0.2821, 0.9549], ["Hf", 0.1746, 0.7939, 0.2206], ["Hf", 0.7554, 0.0801, 0.6676], ["O", 0.3064, 0.5053, 0.9542], ["O", 0.4244, 0.7137, 0.9915], ["O", 0.5716, 0.1353, 0.6822], ["O", 0.3128, 0.2379, 0.9031], ["O", 0.7673, 0.247, 0.6], ["O", 0.46, 0.4904, 0.543], ["O", 0.6867, 0.5429, 0.0383], ["O", 0.8514, 0.568, 0.7034], ["O", 0.4938, 0.8781, 0.6937], ["Hf", 0.0588, 0.3598, 0.4895], ["O", 0.9949, 0.8756, 0.8107], ["Ti", 0.3154, 0.6519, 0.8929], ["Ti", 0.9278, 0.1285, 0.3984], ["Hf", 0.037, 0.471, 0.0995], ["O", 0.6484, 0.725, 0.5467], ["O", 0.8726, 0.3948, 0.0702], ["O", 0.3719, 0.8253, 0.2101], ["Hf", 0.6913, 0.0346, 0.9631], ["Hf", 0.2283, 0.0493, 0.4274], ["O", 0.6546, 0.9648, 0.5608], ["Ti", 0.6862, 0.1701, 0.2126], ["O", 0.0861, 0.6369, 0.1523], ["O", 0.7096, 0.9445, 0.7931], ["Ti", 0.8281, 0.3941, 0.6697], ["O", 0.9053, 0.2963, 0.4126], ["O", 0.8841, 0.5596, 0.2179], ["O", 0.741, 0.4542, 0.5256], ["O", 0.5417, 0.1269, 0.9214], ["Ti", 0.4476, 0.8148, 0.3598], ["Ti", 0.9665, 0.059, 0.8707], ["O", 0.6555, 0.5564, 0.3019], ["O", 0.7491, 0.1398, 0.3705], ["O", 0.6602, 0.6953, 0.8059], ["O", 0.5653, 0.2945, 0.4447], ["O", 0.391, 0.3941, 0.2963], ["Ti", 0.489, 0.023, 0.6059], ["O", 0.5251, 0.1643, 0.234], ["O", 0.9599, 0.0852, 0.2475], ["O", 0.7924, 0.1474, 0.8406], ["Ti", 0.7264, 0.3045, 0.434], ["Ti", 0.2715, 0.9799, 0.824], ["O", 0.4043, 0.6127, 0.7617], ["O", 0.1897, 0.3651, 0.1098], ["O", 0.265, 0.6428, 0.5553], ["O", 0.9418, 0.0636, 0.7016], ["O", 0.4065, 0.1034, 0.47], ["O", 0.1334, 0.9506, 0.5614], ["O", 0.7844, 0.3974, 0.8337], ["Ti", 0.219, 0.3783, 0.9027], ["O", 0.0685, 0.4385, 0.9265], ["Hf", 0.6067, 0.5712, 0.4692], ["Hf", 0.7606, 0.8514, 0.4403], ["O", 0.0145, 0.5391, 0.5036], ["Ti", 0.9219, 0.6594, 0.5874], ["O", 0.9793, 0.1997, 0.9561], ["Ti", 0.8983, 0.9569, 0.1651], ["O", 0.5957, 0.8654, 0.3526], ["O", 0.2471, 0.4091, 0.7386], ["O", 0.3602, 0.077, 0.7214], ["Ti", 0.3186, 0.5494, 0.4319], ["O", 0.1332, 0.0472, 0.8601], ["O", 0.8829, 0.9958, 0.4988], ["Ti", 0.2233, 0.7964, 0.5893], ["O", 0.3404, 0.8781, 0.4787], ["O", 0.3402, 0.9486, 0.9668], ["O", 0.4898, 0.3568, 0.7689], ["O", 0.5905, 0.8962, 0.0221], ["O", 0.9785, 0.3532, 0.6523], ["O", 0.0841, 0.1685, 0.4617], ["O", 0.231, 0.4029, 0.4575], ["Hf", 0.0101, 0.6115, 0.3336], ["O", 0.908, 0.6687, 0.9497], ["O", 0.7357, 0.0234, 0.1523], ["Ti", 0.0195, 0.7864, 0.9511], ["O", 0.0583, 0.7473, 0.6235], ["O", 0.7222, 0.2133, 0.0483], ["O", 0.8581, 0.6863, 0.435], ["Ti", 0.9859, 0.911, 0.6416], ["O", 0.7198, 0.3338, 0.2585], ["O", 0.2628, 0.8336, 0.7408], ["Ti", 0.7427, 0.489, 0.1817], ["O", 0.0427, 0.8656, 0.1041]]}, "structure_after_r2scan": {"lattice_angstrom": [[11.216, 0.274, 0.053], [0.274, 11.125, 0.212], [0.053, 0.212, 10.955]], "sites_fractional": [["Hf", 0.7845, 0.5668, 0.8993], ["O", 0.0872, 0.7615, 0.3657], ["Ti", 0.648, 0.8167, 0.714], ["O", 0.0648, 0.4346, 0.2876], ["Ti", 0.4369, 0.237, 0.3527], ["O", 0.8542, 0.8557, 0.2837], ["O", 0.8437, 0.8133, 0.6304], ["Ti", 0.2318, 0.3704, 0.2559], ["O", 0.258, 0.6105, 0.2874], ["O", 0.2, 0.9572, 0.2879], ["O", 0.2668, 0.2103, 0.3056], ["Ti", 0.3961, 0.4695, 0.6992], ["O", 0.1813, 0.7337, 0.9482], ["O", 0.8724, 0.9644, 0.9928], ["O", 0.4548, 0.6676, 0.3969], ["Ti", 0.451, 0.8464, 0.0473], ["Ti", 0.4411, 0.2021, 0.8244], ["Ti", 0.8333, 0.276, 0.955], ["Hf", 0.1824, 0.7877, 0.2205], ["Hf", 0.7522, 0.0776, 0.6695], ["O", 0.3103, 0.5159, 0.9165], ["O", 0.4418, 0.7064, 0.9758], ["O", 0.5672, 0.1352, 0.6876], ["O", 0.304, 0.2427, 0.9061], ["O", 0.7673, 0.2449, 0.6006], ["O", 0.4606, 0.484, 0.5392], ["O", 0.6742, 0.557, 0.0417], ["O", 0.8594, 0.5598, 0.7089], ["O", 0.4961, 0.8831, 0.7112], ["Hf", 0.0569, 0.3573, 0.4806], ["O", 0.9989, 0.8662, 0.823], ["Ti", 0.3309, 0.6693, 0.8701], ["Ti", 0.9268, 0.1303, 0.4017], ["Hf", 0.0239, 0.4907, 0.083], ["O", 0.6486, 0.7298, 0.559], ["O", 0.8641, 0.4121, 0.0461], ["O", 0.3779, 0.8213, 0.2037], ["Hf", 0.6883, 0.0326, 0.9709], ["Hf", 0.2282, 0.0488, 0.424], ["O", 0.6525, 0.9669, 0.5647], ["Ti", 0.6822, 0.1727, 0.218], ["O", 0.0737, 0.6499, 0.1527], ["O", 0.7101, 0.9446, 0.8011], ["Ti", 0.8271, 0.3894, 0.6676], ["O", 0.9011, 0.2994, 0.4084], ["O", 0.8737, 0.5626, 0.2104], ["O", 0.7333, 0.4543, 0.5299], ["O", 0.5358, 0.1264, 0.9324], ["Ti", 0.4488, 0.8233, 0.358], ["Ti", 0.9661, 0.0521, 0.8763], ["O", 0.6518, 0.5636, 0.3116], ["O", 0.7495, 0.1429, 0.3762], ["O", 0.6798, 0.6932, 0.8194], ["O", 0.562, 0.2873, 0.4449], ["O", 0.3912, 0.3961, 0.2926], ["Ti", 0.4876, 0.0256, 0.6136], ["O", 0.5219, 0.165, 0.234], ["O", 0.9571, 0.0869, 0.249], ["O", 0.7903, 0.1458, 0.844], ["Ti", 0.7192, 0.3084, 0.4353], ["Ti", 0.271, 0.9697, 0.8177], ["O", 0.4217, 0.6241, 0.7376], ["O", 0.1899, 0.394, 0.0975], ["O", 0.2604, 0.6377, 0.5404], ["O", 0.9387, 0.0559, 0.7067], ["O", 0.4018, 0.1019, 0.47], ["O", 0.1306, 0.9447, 0.5613], ["O", 0.7737, 0.3914, 0.8298], ["Ti", 0.2169, 0.3891, 0.889], ["O", 0.0642, 0.4414, 0.9105], ["Hf", 0.6017, 0.5823, 0.4806], ["Hf", 0.7584, 0.8546, 0.4451], ["O", 0.0116, 0.5374, 0.5006], ["Ti", 0.9276, 0.6551, 0.5954], ["O", 0.9738, 0.1893, 0.9656], ["Ti", 0.901, 0.9588, 0.1697], ["O", 0.5979, 0.8666, 0.3533], ["O", 0.248, 0.4114, 0.7196], ["O", 0.354, 0.0806, 0.7238], ["Ti", 0.324, 0.5416, 0.4192], ["O", 0.1327, 0.0402, 0.8555], ["O", 0.8805, 0.9948, 0.5045], ["Ti", 0.2228, 0.7886, 0.584], ["O", 0.3409, 0.8782, 0.4829], ["O", 0.3463, 0.9441, 0.96], ["O", 0.4893, 0.3536, 0.7746], ["O", 0.5969, 0.8904, 0.0313], ["O", 0.9773, 0.3426, 0.6472], ["O", 0.0825, 0.1666, 0.4603], ["O", 0.2267, 0.4058, 0.4476], ["Hf", 0.992, 0.6197, 0.3292], ["O", 0.9297, 0.6441, 0.9628], ["O", 0.7341, 0.0241, 0.1626], ["Ti", 0.0299, 0.776, 0.9684], ["O", 0.061, 0.7405, 0.6314], ["O", 0.7175, 0.2167, 0.0515], ["O", 0.8523, 0.6868, 0.4423], ["Ti", 0.9852, 0.9036, 0.6472], ["O", 0.7144, 0.3379, 0.2553], ["O", 0.2671, 0.8163, 0.7418], ["Ti", 0.7315, 0.497, 0.1847], ["O", 0.0482, 0.8742, 0.1078]]}, "run_times": ["r²SCAN and HSE06 on the channel's crystal in our DFT code (8 atoms): 26 s on 16 vCPUs (Intel Xeon).", "melt and quench of the insulator on the channel with PET-MAD, 10 runs (215 atoms): 969 to 2,404 s each on 16 vCPUs (AMD EPYC).", "r²SCAN relaxation of the stack in our DFT code, 10 runs (215 atoms): 167 to 380 s each on 16 vCPUs (AMD EPYC, Intel Xeon).", "melt, quench and vibrations of the glass with PET-MAD, on its energy's gradient, 6 runs (102 atoms): 4,078 to 4,319 s each on 4 vCPUs (AMD EPYC).", "r²SCAN relaxation of the glass in our DFT code, 6 runs (102 atoms): 180 to 432 s each on 16 vCPUs (AMD EPYC).", "levels of the glass in our DFT code, once with HSE06 and twice with dielectric-dependent PBE0, 6 runs (102 atoms): 377 to 1,117 s each on 16 vCPUs (AMD EPYC, Intel Xeon)."]}